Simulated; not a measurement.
{"formula": "Ga8BiAs7", "space_group": "F-43m", "property": "spin–orbit splittings at the band edges", "method": {"name": "r²SCAN with spin–orbit coupling", "program": "dft", "known_error": "In our tests on 11 semiconductors with no atom heavier than tellurium, r²SCAN's split-off energies were typically 5% under the measured ones (in Carrier and Wei, arXiv:cond-mat/0403409), while its gaps are usually too narrow, and its spin splittings have had only one test against measurement (Sakano et al., arXiv:1205.3005)."}, "notes": ["The bands, and so the gap, were made self-consistent with spin–orbit coupling, with no atom moved.", "The remaining notes are on the crystal's structure and ground state.", "Without spin–orbit coupling, the gap in r²SCAN of a compound of Pb, Bi or Po can be far wider than the real one, as it is in PbTe and Bi₂Te₃.", "With spin–orbit coupling a gap in r²SCAN is usually too narrow, so it needn't be nearer the real one than the gap without."], "values": {"r²SCAN_gap_without_the_coupling_eV": 0.22, "r²SCAN_gap_with_the_coupling_eV": 0.0}, "structure": {"cell": {"a": 11.507}, "sites": [["Ga", "16e", 0.1312, 0.1312, 0.1312], ["Ga", "16e", 0.6246, 0.6246, 0.6246], ["Bi", "4a", 0, 0, 0], ["As", "4b", 0.5, 0.5, 0.5], ["As", "24g", 0.0001, 0.25, 0.25]], "relaxed_in": "r²SCAN", "starting_structure": "an ordered model of a disordered alloy, made by putting other elements into a structure from the Materials Project or the Crystallography Open Database and relaxing it with the learned potential PET-OMat"}, "ground_state": {"method": "r²SCAN", "program": "dft", "energy_above_hull_meV_per_atom": 37, "magnetic_order": "none"}, "notes_on_the_results": {"notes": ["With the coupling any gap is under 0.05 eV in this functional, so there are no band edges to tell of.", "HSE06 with the coupling keeps a gap, of 0.25 eV."]}, "run_times": {"this_property": ["r²SCAN+SOC single point with band energies (16 atoms, 4×4×4 k-mesh, with a search for the band edges over many further k-points): 43 s on 16 vCPUs (AMD EPYC)."]}}